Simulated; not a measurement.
{"formula": "PbVO2(SeO3)F", "space_group": "Pbca", "property": "electric field gradients and quadrupole couplings", "method": {"name": "r²SCAN", "program": "dft", "known_error": "In our tests on 74 crystals, 83 quadrupole couplings of various elements lay typically 10% from the measured ones, and within 25% four times in five, though small ones can be far off."}, "notes": ["The gradients are for atoms at rest. Vzz is the tensor's principal value of largest size. A coupling is the size of eQVzz/h, for the isotope's tabulated quadrupole moment Q (Stone, IAEA, INDC(NDS)-0833, 2021). A site's number counts its element's sites in the structure's order.", "Spin–orbit coupling is left out, which can move the gradients at and beside Pb. In our tests it moved some heavy elements' by next to nothing, and Bi's in Bi₂Se₃ by over half.", "We haven't compared a gradient at Pb with measurement, so the known error doesn't cover it.", "The remaining notes are on the crystal's structure and ground state.", "In our tests on thirteen oxides of pentavalent V, the gap in r²SCAN was from 13% narrower than the measured one to 30% wider, and more often wider."], "caution": "Some of these results are doubtful; see the notes after them.", "values": {"sites": {"Pb": {"Vzz_1e21_V_per_m2": 8.04, "asymmetry": 0.81}, "V": {"Vzz_1e21_V_per_m2": -6.42, "asymmetry": 0.7, "Vzz_axis": "at 51° to its shortest bond (to O)", "isotope": "51V", "quadrupole_coupling_size_MHz": 8.07, "highest_NQR_line_MHz": 1.64}, "Se": {"Vzz_1e21_V_per_m2": -37.8, "asymmetry": 0.29}, "O1": {"Vzz_1e21_V_per_m2": 2.97, "asymmetry": 0.79, "isotope": "17O", "quadrupole_coupling_size_MHz": 1.84, "highest_NQR_line_MHz": 0.503}, "O2": {"Vzz_1e21_V_per_m2": 13.7, "asymmetry": 0.2, "isotope": "17O", "quadrupole_coupling_size_MHz": 8.49, "highest_NQR_line_MHz": 2.53}, "O3": {"Vzz_1e21_V_per_m2": 14.1, "asymmetry": 0.36, "isotope": "17O", "quadrupole_coupling_size_MHz": 8.72, "highest_NQR_line_MHz": 2.55}, "O4": {"Vzz_1e21_V_per_m2": 2.97, "asymmetry": 0.75, "isotope": "17O", "quadrupole_coupling_size_MHz": 1.84, "highest_NQR_line_MHz": 0.508}, "O5": {"Vzz_1e21_V_per_m2": 12.9, "asymmetry": 0.45, "isotope": "17O", "quadrupole_coupling_size_MHz": 7.99, "highest_NQR_line_MHz": 2.31}, "F": {"Vzz_1e21_V_per_m2": 4.59, "asymmetry": 0.61}}}, "structure": {"cell": {"a": 8.159, "b": 12.974, "c": 9.848}, "sites": [["Pb", "8c", 0.1463, 0.1744, 0.2387], ["V", "8c", 0.0821, 0.5969, 0.9492], ["Se", "8c", 0.1733, 0.5884, 0.5517], ["O", "8c", 0.0463, 0.016, 0.3732], ["O", "8c", 0.1323, 0.6074, 0.3873], ["O", "8c", 0.139, 0.1515, 0.5669], ["O", "8c", 0.1766, 0.6676, 0.8386], ["O", "8c", 0.2313, 0.0409, 0.055], ["F", "8c", 0.0974, 0.7011, 0.0999]], "relaxed_in": "r²SCAN", "starting_structure": "a measured one from the Crystallography Open Database"}, "ground_state": {"method": "r²SCAN", "program": "dft", "energy_above_hull_meV_per_atom": 0, "magnetic_order": "none"}, "notes_on_the_results": {"notes": ["By Löwdin's projections, V's d orbitals hold 3.23 electrons, and dxy + dx²−y² − (dxz + dyz)/2 − dz² is −0.16, with z along the axis of Vzz. These counts move charge from anions to cations, so they compare only between sites with like neighbours, and to about 0.03 electron. A positive imbalance makes Vzz more positive, but uneven p orbitals, which aren't counted, often outweigh it.", "Where the asymmetry is near 1, Vzz's sign and axis say little."]}, "run_times": {"this_property": ["r²SCAN single point with electric field gradients (72 atoms, 54 k-points): 93 s on 16 vCPUs (Intel Xeon).", "r²SCAN single point (72 atoms, 54 k-points): 2.1 min on 16 vCPUs (Intel Xeon).", "Together these used 58 vCPU-minutes."]}}